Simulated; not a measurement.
{"formula": "Ti5Mn4Ru", "space_group": "P4/mmm", "property": "magnetic ordering temperature, exchange couplings and magnons", "method": {"name": "r²SCAN linear response, with a classical Monte Carlo", "program": "The DFT code and UppASD 6.0.2"}, "notes": ["The spins are turned slightly, with all the electrons free to relax, and the energy is mapped on E = −Σ J e·e over pairs of unit vectors, so a positive J favours parallel spins.", "The Curie–Weiss temperature is much rougher than an ordering temperature, and can have the wrong sign where couplings compete.", "A coupling's neighbours are the number of such pairs that an atom of its first site has, on average.", "An element's sites are numbered as they come in the structure.", "The remaining notes are on the crystal's structure and ground state.", "r²SCAN can give a metal moments that are too large, or that the real one lacks, and can choose the wrong order."], "caution": "Some of these results are doubtful; see the notes after them.", "structure": {"cell": {"a": 3.033, "c": 15.149}, "sites": [["Ti", "1a", 0, 0, 0], ["Ti", "2g", 0, 0, 0.201], ["Ti", "2g", 0, 0, 0.3985], ["Mn", "2h", 0.5, 0.5, 0.1003], ["Mn", "2h", 0.5, 0.5, 0.2982], ["Ru", "1d", 0.5, 0.5, 0.5]], "relaxed_in": "r²SCAN", "starting_structure": "a calculated one from the Alexandria database"}, "values": {"curie_temperature_K": 823, "mean_field_temperature_K": 1070, "curie_weiss_temperature_K": 1070, "model_keeps_the_order": true, "magnon_bandwidth_meV": 475, "mean_spins_by_hirshfeld_partitioning_μB": {"Mn1": 2.02, "Mn2": 1.71}, "chief_couplings": [{"pair": "Mn1–Mn2", "distance_Å": 3.0, "neighbours": 1, "J_meV": 33.2}, {"pair": "Mn1–Mn2", "distance_Å": 4.27, "neighbours": 4, "J_meV": 5.2}, {"pair": "Mn1–Mn2", "distance_Å": 5.23, "neighbours": 4, "J_meV": 5.5}, {"pair": "Mn2–Mn2", "distance_Å": 3.03, "neighbours": 4, "J_meV": 35.0}, {"pair": "Mn2–Mn2", "distance_Å": 6.82, "neighbours": 4, "J_meV": 1.7}, {"pair": "Mn1–Mn1", "distance_Å": 3.03, "neighbours": 5, "J_meV": 31.3}, {"pair": "Mn1–Mn1", "distance_Å": 4.29, "neighbours": 8, "J_meV": 3.5}, {"pair": "Mn1–Mn1", "distance_Å": 5.26, "neighbours": 4, "J_meV": 6.5}]}, "ground_state": {"method": "r²SCAN", "program": "dft", "energy_above_hull_meV_per_atom": 2, "magnetic_order": "ferrimagnetic", "kind_of_order_is_decided_in_this_method": false}, "notes_on_the_results": {"notes": ["In this calculation it is a metal. The moments on Ti1 (1.00 μB), Ti2 (0.95 μB) and Ti3 (0.55 μB) count as induced, and not as spins. Induced moments are by Hirshfeld's partitioning. The spins of Mn1 and Mn2 are given the atoms' own moments, by Hirshfeld's partitioning, since the DFT code's figure for the moment that turns with each is much smaller, or of the other sign. The magnons depend on that choice, and are rough.", "All of one atom's couplings add up to: Mn1 +288, Mn2 +261 meV. The model fades them out between 12 and 24 Å, and each sum is of the faded ones, though the chief couplings are given whole.", "In the model this order is stable against every small turn, so no spiral, canting or other order lies lower.", "The magnons are from linear spin-wave theory without anisotropy, and the stiffness D of ħω = Dq² is 1120 meV Å², the geometric mean of three principal values that run from 770 to 1400. That is an exchange stiffness A of 11 pJ/m. The stiffness is for the crystal's own net moment, which is 0.47 times the sum of the model's spins. With the two so far apart, neither stiffness is given as a value. The higher magnons would be broadened by the electrons' spin flips.", "The response is on a k-mesh of 648 points, with a smearing of 0.1 eV.", "A metal's distant couplings converge slowly. In our test on 142 metals of up to 16 atoms, by the force theorem, a k-mesh 1.5 times as fine, with the couplings faded out by 36 Å, changed the mean-field temperature by a median 1%. It changed those stiffnesses and magnon speeds that we would give as values by a median 3%, and one in ten by over 14%, and it reversed the order's stability against small turns in 9 of the metals.", "The remaining notes are on the crystal's structure and ground state.", "The magnetic order is undecided, since the lowest states are too close to rank with confidence."]}, "run_times": {"this_property": ["r²SCAN single point (10 atoms, 98 k-points, spin-polarised, light settings): 13 s on 4 vCPUs (AMD EPYC).", "r²SCAN single point with exchange couplings (10 atoms, 648 k-points, spin-polarised): 43 min on 8 vCPUs (Intel Xeon).", "UppASD, classical Heisenberg Monte Carlo temperature scan with the model's ground state and spin waves (4 spins and 3,370 couplings per cell, supercells of some thousands of spins): 12 min on 4 vCPUs (AMD EPYC).", "Together these used 6.5 vCPU-hours."]}}